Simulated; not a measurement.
{"formula": "LaCrO3", "space_group": "Pm-3m", "property": "refractive index and optical absorption", "method": {"name": "r²SCAN+U by independent particles, moved to HSE06's gap, without excitons, local fields, phonons or spin–orbit coupling", "program": "dft", "known_error": "We have no test on magnets, and in our tests on 54 other crystals with direct gaps over 1.2 eV, it missed the refractive index measured below the gap by 3% on average."}, "notes": ["In a magnet one shift for all transitions is crude, and those within an ion's own shell, which colour many such crystals, are missing. r²SCAN+U misplaces the f levels of La, so the transitions from or to them are unreliable.", "The onsets share the error of HSE06's gap. In our tests on 44 magnetic insulators of 3d metals, HSE06 missed the measured gap, mostly an edge of absorption, by 0.7 eV on average, and was usually too wide.", "The remaining notes are on the crystal's structure and ground state.", "A real form can lie above another if it is made at high pressure or temperature. DFT can also misrank two forms, as r²SCAN puts rutile above anatase, and hcp Co above bcc.", "In our tests on oxides, the gap in r²SCAN with a U missed measured ones by 0.5 eV on average, and was about as often too wide as too narrow.", "r²SCAN+U can choose the wrong magnetic order, or give one to a crystal that really has none."], "structure": {"cell": {"a": 3.875}, "sites": [["La", "1a", 0, 0, 0], ["Cr", "1b", 0.5, 0.5, 0.5], ["O", "3c", 0, 0.5, 0.5]], "relaxed_in": "r²SCAN+U (U = 1 eV on Cr)", "starting_structure": "a calculated one from the Materials Project"}, "values": {"refractive_index_at_long_wavelengths": 2.22, "electronic_permittivity": 4.94, "refractive_index_at_589_nm": 2.28, "abbe_number": 31, "onset_of_direct_absorption_at_1_per_μm_eV": 4.7, "onset_above_band_gap_eV": 1.22, "onset_of_direct_absorption_at_10_per_μm_eV": 4.79, "direct_absorption_at_589_nm_per_μm": 0, "efficiency_of_an_ideal_solar_cell_0.5_μm_thick_by_direct_absorption_percent": 0.0}, "ground_state": {"method": "r²SCAN+U", "program": "dft", "energy_above_hull_meV_per_atom": 40, "magnetic_order": "antiferromagnetic"}, "notes_on_the_results": {"notes": ["Every transition is moved up by 1.48 eV, which makes the least direct gap 4.45 eV, as in HSE06. The band gap in HSE06 is 3.48 eV, and without phonons nothing is absorbed between the two.", "The transition across r²SCAN+U's least direct gap is forbidden or nearly so: its Kane energy 2|p|²/m is under 0.01 eV. The first transition at that point whose mean Kane energy is 1 eV or more lies 2.15 eV higher.", "Up to 11 eV, the mean ε₂, smoothed, has peaks of 2.9 at 5.3 eV, 8.0 at 7.2 eV and 8.7 at 9.8 eV.", "The remaining notes are on the crystal's structure and ground state.", "The crystal lies 40 meV per atom above another structure of this formula, a measured one (COD 2104121) in space group Pnma."]}, "run_times": {"this_property": ["HSE06 single point (10 atoms, 4×4×4 k-mesh, spin-polarised): 9 s on 16 vCPUs (AMD EPYC).", "r²SCAN+U single point with independent-particle optics, 2 runs (10 atoms, 7×7×7 k-mesh, spin-polarised): 13 s (1 k-point for the optics, 50 empty bands) and 2.7 min (62 empty bands) on 4 vCPUs (AMD EPYC).", "Together these used 14 vCPU-minutes."]}}